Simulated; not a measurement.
{"formula": "Y5Tl3", "space_group": "P6_3/mcm", "property": "surface energy and work function", "of": {"face": "(1 0 -1 1)", "termination": "Y, with YTl at 0.86 Å beneath it as cut"}, "method": {"name": "r²SCAN on a slab", "program": "dft", "known_error": "In our r²SCAN tests, work functions were 0.2 eV too low on average and up to 0.7 (37 faces of 16 crystals), and five elements' mean surface energies within 21% of measurement; compounds' are untested."}, "notes": ["The surface stress is rough: in our test on one face of a metal, it went from 0.8 to 1.9 N/m with the mesh and the thickness.", "The cut isn't flat, but goes round some atoms.", "The cut breaks 19.5 Y–Y (3.34 to 3.97 Å), 17.3 Y–Tl (3.15 to 3.65 Å) and 3.2 Tl–Tl (3.78 Å) bonds per nm², for the two new faces together.", "The slab is bare and stoichiometric. A learned potential (PET-OMat) chose its cut and starting positions, from which r²SCAN relaxed it, with its middle held. A reconstruction may have been missed, and no other thickness was tried.", "The values leave out spin–orbit coupling."], "caution": "The crystal's structure or ground state is in some doubt; see the notes after the results.", "values": {"surface_energy_J_per_m2": 1.12, "work_function_eV": 3.14, "tensile_surface_stress_averaged_over_directions_N_per_m": 0.3, "outer_atoms_move_out_from_slab_middle_A": {"Y": -0.52}}, "structure": {"cell": {"a": 9.002, "c": 6.68}, "sites": [["Y", "4d", "1/3", "2/3", 0], ["Y", "6g", 0.2385, 0, 0.25], ["Tl", "6g", 0.5985, 0, 0.25]], "relaxed_in": "r²SCAN", "starting_structure": "a calculated one from the Materials Project", "slab": {"atoms": 48, "thickness_A": 15.2, "surface_cell": {"a": 9.0, "b": 11.21, "gamma": 66.3}}}, "ground_state": {"method": "r²SCAN", "program": "dft", "energy_above_hull_meV_per_atom": 10, "magnetic_order": "none"}, "notes_on_the_results": {"notes": ["The remaining notes are on the crystal's structure and ground state.", "Learned potentials relaxed some other structures of this formula and put them higher, and DFT didn't calculate them, so one may still be lower."]}, "run_times": {"this_property": ["The learned potential PET-OMat, first guess at the structure, which DFT may not use (16 atoms): 7 s on 4 vCPUs (Intel Xeon).", "The learned potential PET-OMat, screening and relaxations of candidate slabs, 3 runs (at most 112 atoms): from 73 s (1 face) to 7.3 min (12 faces) on 16 vCPUs, summing to 10 min.", "r²SCAN relaxation in a fixed cell, 4 runs (cell with vacuum): from 25 s (32 atoms, 16 k-points, 5 steps) to 74 s (48 atoms, 16 k-points, 4 steps) on 16 vCPUs (AMD EPYC), summing to 3.1 min.", "r²SCAN single point, 7 runs: from 9 s (16 atoms, 360 k-points) to 2.3 min (48 atoms, 30 k-points, cell with vacuum) on 16 vCPUs, summing to 5.0 min.", "Together these used 4.9 vCPU-hours.", "These runs were for 4 cuts of its faces together."]}}